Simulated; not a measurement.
{"formula": "ZnAl2Te4", "space_group": "Fd-3m", "property": "refractive index and optical absorption", "method": {"name": "r²SCAN+rVV10 by independent particles, moved to HSE06's gap, without excitons, local fields, phonons or spin–orbit coupling", "program": "dft", "known_error": "In our tests on 54 crystals with direct gaps over 1.2 eV, it missed the refractive index measured below the gap by 3% on average, while Abbe numbers were about a quarter too high, and absorption near the edge was often only half the measured."}, "notes": ["If p, d or f levels of Te form a band edge, spin–orbit coupling mixes them, which can brighten a weak or forbidden transition, though not one that parity forbids.", "The onsets share the error of HSE06's gap. In our tests on 150 semiconductors to which it gave 1 to 4 eV, HSE06 missed the measured gap by 0.3 eV on average, and was up to about 1 eV too narrow in ionic ones.", "The remaining notes are on the crystal's structure and ground state.", "Without spin–orbit coupling, a narrow gap in r²SCAN+rVV10 of a compound of Sb, Te, Hg or Tl can be too wide as well as too narrow.", "With spin–orbit coupling a gap in r²SCAN+rVV10 is usually too narrow, so it needn't be nearer the real one than the gap without."], "caution": "Some of these results are doubtful; see the notes after them.", "structure": {"origin_choice": 2, "cell": {"a": 11.5}, "sites": [["Zn", "8a", 0.125, 0.125, 0.125], ["Al", "16d", 0.5, 0.5, 0.5], ["Te", "32e", 0.2579, 0.2579, 0.2579]], "relaxed_in": "r²SCAN+rVV10", "starting_structure": "a calculated one from the Open Quantum Materials Database"}, "values": {"refractive_index_at_long_wavelengths": 3.08, "electronic_permittivity": 9.51, "refractive_index_at_589_nm": 3.46, "abbe_number": null, "onset_of_direct_absorption_at_1_per_μm_eV": 1.65, "onset_above_band_gap_eV": 0.48, "onset_of_direct_absorption_at_10_per_μm_eV": 2.85, "direct_absorption_at_589_nm_per_μm": 3.4, "efficiency_of_an_ideal_solar_cell_0.5_μm_thick_by_direct_absorption_percent": 19.9}, "ground_state": {"method": "r²SCAN+rVV10", "program": "dft", "energy_above_hull_meV_per_atom": 72, "magnetic_order": "none"}, "notes_on_the_results": {"notes": ["Every transition is moved up by 0.32 eV, which makes the least direct gap 1.39 eV, as in HSE06. The band gap in HSE06 is 1.17 eV, and without phonons nothing is absorbed between the two.", "The transition across r²SCAN+rVV10's least direct gap, at Γ, is weak: its Kane energy 2|p|²/m is 0.05 eV, as a mean over polarisations. Several states lie at each end, and the Kane energy is summed over those at one end. The first transition at that point whose mean Kane energy is 1 eV or more lies 0.24 eV higher.", "Up to 8 eV, the mean ε₂, smoothed by 0.1 eV, has peaks of 20 at 4.2 eV and 18 at 5.4 eV.", "Light of 589 nm lies above the direct gap, so the index there is the real part of a complex one, which we haven't tested and which can change fast with the wavelength. The index rises by 0.2254 from 656 to 486 nm, for an Abbe number of 10.9, which doesn't count, since the crystal absorbs at or near those wavelengths.", "Sunlight (AM1.5G) offers 41.7 mA/cm² above the band gap of 1.17 eV, of which a film 500 nm thick on a mirror, with no reflection at its front, absorbs 25.1 by direct transitions. With only the radiative loss of a perfect absorber with that gap, a film's efficiency would be 19.9%.", "Spin–orbit coupling, which is left out, narrows the least direct gap by 0.42 eV, and may move the onsets by as much. The absorption at 589 nm could then be much stronger. A solar cell's efficiency could be far from this one.", "The remaining notes are on the crystal's structure and ground state.", "The crystal lies 72 meV per atom above another structure of this formula, a measured one (COD 1537369) in space group I-4."]}, "run_times": {"this_property": ["HSE06 single point with band energies (14 atoms, 4×4×4 k-mesh, bands at 1 k-point): 20 s on 16 vCPUs (AMD EPYC).", "r²SCAN+rVV10 single point with independent-particle optics (14 atoms, 5×5×5 k-mesh, 151 bands, k·p interpolation between the k-points): 46 s on 4 vCPUs (Intel Xeon).", "r²SCAN+rVV10 single point with independent-particle optics (14 atoms, 5×5×5 k-mesh, 1 k-point for the optics, 22 empty bands): 32 s on 4 vCPUs (Intel Xeon).", "Together these used 11 vCPU-minutes."]}}